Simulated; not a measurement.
{"series": "Permittivity and gap: anatase TiO₂ with 1 M for Ti and 1 Ta for Ti in 8 formula units, in the lowest arrangement found, stress-free", "what_changes": "M", "about": "These values are gathered from the members' own records, and the series may have further members that aren't given here. A pair of members is compared in the methods that have both. The methods disagree on it if two put it in opposite orders, each by more than any stated margin, and it's otherwise too close to tell if one is within that margin. Signs are counted likewise. A percentage is null where the mean size is within the margin. Agreement between methods doesn't show that they're right.", "quantities": [{"quantity": "1000 over the mean static permittivity", "methods_and_checks": ["DFT in VASP at 0 K, in small ordered cells, from structures that the learned potential PET-MAD proposed. Each functional has its own relaxations. A ferroelectric cell's permittivity is that of one frozen domain. So a dopant or strain that makes it more polar can lower it here, and yet raise it at room temperature, by bringing the Curie point nearer. No such permittivity has a check against measurements. Of the checks against measurements that bear on such cells, r²SCAN+rVV10 passed 1 and missed 3, as the members' records say. It missed the check of changes with doping and alloying. A doped cell is one arrangement in one shape of cell, either of which can decide the sign of a change."], "agreement": {"margin": 0.4, "all methods": {"on_each_pair's_order": {"agree": 54, "disagree": 13, "too_close_to_tell": 11}}}}, {"quantity": "the permittivity between fields of ±1 MV/cm along the most polarisable axis", "methods_and_checks": ["DFT in VASP at 0 K, in small ordered cells, from structures that the learned potential PET-MAD proposed. Each functional has its own relaxations. Of the checks against measurements that bear on such cells, r²SCAN+rVV10 passed none and missed 1, as the members' records say. A doped cell is one arrangement in one shape of cell, either of which can decide the sign of a change."], "agreement": {"margin": 2.6, "all methods": {"on_each_pair's_order": {"agree": 63, "disagree": 1, "too_close_to_tell": 14}}}}, {"quantity": "the gap, in eV", "methods_and_checks": ["DFT in VASP at 0 K, in small ordered cells, from structures that the learned potential PET-MAD proposed. Each functional has its own relaxations, but for the hybrids and any G₀W₀, which are on the r²SCAN+rVV10 structures. Of the checks against measurements that bear on such cells, HSE06 passed 1 and missed none, as the members' records say. A doped cell is one arrangement in one shape of cell, either of which can decide the sign of a change."], "agreement": {"margin": 0.02, "all methods": {"on_each_pair's_order": {"agree": 40, "disagree": 6, "too_close_to_tell": 32}}}}]}